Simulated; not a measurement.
{"formula": "CaNiCu2Ga4", "space_group": "R-3m", "property": "electric field gradients and quadrupole couplings", "method": {"name": "r²SCAN", "program": "our DFT code", "known_error": "In our tests on 74 crystals, 83 quadrupole couplings of various elements lay typically 10% from the measured ones, and within 25% four times in five, though small ones can be far off."}, "notes": ["The gradients are for atoms at rest. Vzz is the tensor's principal value of largest size. A coupling is the size of eQVzz/h, for the isotope's tabulated quadrupole moment Q (Stone, IAEA, INDC(NDS)-0833, 2021). A site's number counts its element's sites in the structure's order.", "The gradient at Ni is less sure than the known error says. In our repeats of gradients over 0.3 × 10²¹ V/m² that passed our other checks, our DFT code's and VASP's sizes differed by over a quarter at 17 of 48 sites of Ni and 12 of 44 of Ir, against 4% of all others."], "caution": "Some of these results are doubtful; see the notes after them.", "structure": {"cell": {"a": 4.082, "c": 27.109}, "sites": [["Ca", "3a", 0, 0, 0], ["Ni", "3b", 0, 0, 0.5], ["Cu", "6c", 0, 0, 0.2298], ["Ga", "6c", 0, 0, 0.1327], ["Ga", "6c", 0, 0, 0.4065]], "relaxed_in": "r²SCAN", "starting_structure": "a calculated one from the Alexandria database"}, "values": {"sites": {"Ca": {"Vzz_1e21_V_per_m2": 0.1, "asymmetry": 0.0, "isotope": "43Ca", "quadrupole_coupling_size_MHz": 0.101, "highest_NQR_line_MHz": 0.022}, "Ni": {"Vzz_1e21_V_per_m2": -0.92, "asymmetry": 0.0, "isotope": "61Ni", "quadrupole_coupling_size_MHz": 3.6, "highest_NQR_line_MHz": 1.8}, "Cu": {"Vzz_1e21_V_per_m2": 0.23, "asymmetry": 0.0, "Vzz_axis": "along c (towards a neighbouring Ga)", "isotope": "63Cu", "quadrupole_coupling_size_MHz": 1.22, "highest_NQR_line_MHz": 0.611}, "Ga1": {"Vzz_1e21_V_per_m2": 5.66, "asymmetry": 0.0, "isotope": "69Ga", "quadrupole_coupling_size_MHz": 23.4, "highest_NQR_line_MHz": 11.7}, "Ga2": {"Vzz_1e21_V_per_m2": -4.36, "asymmetry": 0.0, "isotope": "69Ga", "quadrupole_coupling_size_MHz": 18.0, "highest_NQR_line_MHz": 9.01}}}, "ground_state": {"method": "r²SCAN", "program": "our DFT code", "energy_above_hull_meV_per_atom": 89, "magnetic_order": "none"}, "notes_on_the_results": {"notes": ["At Cu, a coarser mesh of k-points changes the gradient by 5%.", "By Löwdin's projections, Cu's d orbitals hold 9.70 electrons, and dxy + dx²−y² − (dxz + dyz)/2 − dz² is −0.04, with z along the axis of Vzz. These counts move charge from anions to cations, so they compare only between sites with like neighbours, and to about 0.03 electron. A positive imbalance makes Vzz more positive, but uneven p orbitals, which aren't counted, often outweigh it.", "At Ca, Ni, Ga1 and Ga2, a coarser mesh of k-points may change the gradient by up to a quarter, or by 0.04 × 10²¹ V/m² where it is small."]}, "run_times": {"this_property": ["Our DFT code, r²SCAN single point with electric field gradients, 2 runs (8 atoms): 13 s (1,728 k-points) and 18 s (3,267 k-points) on 16 vCPUs (AMD EPYC).", "Our DFT code, r²SCAN single point (8 atoms, 722 k-points): 25 s on 4 vCPUs (AMD EPYC).", "Together these used 9.9 vCPU-minutes."]}}